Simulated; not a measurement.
{"formula": "AuZn2", "space_group": "Cmcm", "property": "Bader charges", "method": {"name": "r²SCAN, with Bader's analysis of the density", "program": "our DFT code", "known_error": "In our tests on over 100 crystals, our DFT code's and VASP's mean charges of an element differed by 0.01 e in the median, and by about 0.3 e at most, in perchlorates, where our DFT code's match a calculation with all the electrons."}, "notes": ["A Bader charge is not an oxidation state: in a salt it's usually smaller, and in an alloy it also counts how the atoms share the space.", "Our own script averages the atoms' charges, and gives any maximum of the density on a bond between two like atoms of a non-metal or metalloid to those atoms.", "Electrons between the atoms, as in an electride, count as an atom's unless the density has a maximum there.", "The values leave out spin–orbit coupling."], "values": {"mean_charges_e": {"Au": -0.78, "Zn": 0.39}, "mean_basin_volumes_Å3": {"Au": 20.5, "Zn": 12.5}}, "structure": {"cell": {"a": 8.238, "b": 4.925, "c": 4.481}, "sites": [["Au", "4c", 0, 0.2003, 0.25], ["Zn", "8g", 0.1701, 0.6791, 0.25]], "relaxed_in": "r²SCAN", "starting_structure": "a calculated one from the Open Quantum Materials Database"}, "ground_state": {"method": "r²SCAN", "program": "our DFT code", "energy_above_hull_meV_per_atom": 4, "magnetic_order": "none"}, "run_times": {"this_property": ["Our DFT code, r²SCAN single point with Bader charges (6 atoms, 1,024 k-points): 22 s on 4 vCPUs (AMD EPYC)."]}}